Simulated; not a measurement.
{"formula": "Ca2CoNi3As4", "space_group": "P-4m2", "property": "magnetic moments under pressure", "method": {"name": "r²SCAN, from cells of slightly less and more volume with the shape and atoms relaxed, at 0 K", "program": "dft", "known_error": "In our tests of r²SCAN on three strongly magnetic metals, the net moment's fall with pressure was within 12% of the measured one in two of them, but three times too small in YFe₂, and in 29 crystals whose d ln m/d ln V was 1 or more, another meta-GGA found no magnetic order in half, and typically differed by a factor of two in the rest."}, "notes": ["The remaining notes are on the crystal's structure and ground state.", "r²SCAN puts the magnetic metals Cr, Fe and Co too low in energy beside many of their compounds, so one that has been made can seem unstable, most of all where that element is among its competing phases.", "r²SCAN can give a metal moments that are too large, or that the real one lacks, and can choose the wrong order."], "caution": "The crystal's structure or ground state is in some doubt; see the notes after the results.", "structure": {"cell": {"a": 4.104, "c": 9.62}, "sites": [["Ca", "2g", 0, 0.5, 0.2495], ["Co", "1a", 0, 0, 0], ["Ni", "1b", 0.5, 0.5, 0], ["Ni", "2g", 0, 0.5, 0.6218], ["As", "1c", 0.5, 0.5, 0.5], ["As", "1d", 0, 0, 0.5], ["As", "2g", 0, 0.5, 0.8676]], "relaxed_in": "r²SCAN", "starting_structure": "a calculated one from the Alexandria database"}, "values": {"log_moment_slope_with_log_volume": 1.27, "hydrostatic_bulk_modulus_GPa": 107}, "ground_state": {"method": "r²SCAN", "program": "dft", "energy_above_hull_meV_per_atom": 12, "magnetic_order": "ferromagnetic", "kind_of_order_is_decided_in_this_method": false}, "notes_on_the_results": {"notes": ["With 2% less and more volume (steps of 0.02 in ln V), and the shape and atoms relaxed, in the same magnetic order, the pressure changes by +2.24 and −2.03 GPa, which is a bulk modulus of 107 GPa. Each 1% of volume changes a by 0.36% and c by 0.27%.", "The integral of the spin density's size, which is 0.22 μB per atom, changes by −2.58% when squeezed and by +2.50% when stretched, so d ln m/d ln V is 1.27. The net moment changes by −0.045 and +0.042 μB per formula unit.", "The remaining notes are on the crystal's structure and ground state.", "The magnetic order is undecided, since the lowest states are too close to rank with confidence."]}, "run_times": {"this_property": ["r²SCAN relaxation in a fixed cell, 5 runs (10 atoms, 576 k-points, spin-polarised): from 26 s (1 step) to 52 s (4 steps) on 16 vCPUs (AMD EPYC), summing to 3.4 min."]}}